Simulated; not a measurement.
{"formula": "Ca5MgPd6", "space_group": "Immm", "property": "Bader charges", "method": {"name": "r²SCAN, with Bader's analysis of the density", "program": "our DFT code", "known_error": "In our tests on over 100 crystals, our DFT code's and VASP's mean charges of an element differed by 0.01 e in the median, and by about 0.3 e at most, in perchlorates, where our DFT code's match a calculation with all the electrons."}, "notes": ["Sites are numbered by element in the order of the structure's list, and are given only where an element's atoms differ by 0.05 e or more.", "A Bader charge is not an oxidation state: in a salt it's usually smaller, and in an alloy it also counts how the atoms share the space.", "Our own script averages the atoms' charges, and gives any maximum of the density on a bond between two like atoms of a non-metal or metalloid to those atoms.", "Electrons between the atoms, as in an electride, count as an atom's unless the density has a maximum there."], "structure": {"cell": {"a": 4.87, "b": 6.92, "c": 14.624}, "sites": [["Ca", "2a", 0, 0, 0], ["Ca", "4i", 0, 0, 0.3316], ["Ca", "4j", 0.5, 0, 0.1653], ["Mg", "2d", 0.5, 0, 0.5], ["Pd", "4h", 0, 0.2264, 0.5], ["Pd", "8l", 0, 0.2651, 0.1572]], "relaxed_in": "r²SCAN", "starting_structure": "a calculated one from the Alexandria database"}, "values": {"mean_charges_e": {"Ca": 1.33, "Mg": 1.55, "Pd": -1.36}, "charges_of_unlike_sites_e": {"Pd1": -1.31, "Pd2": -1.39}, "mean_basin_volumes_Å3": {"Ca": 13.3, "Mg": 6.4, "Pd": 28.9}}, "ground_state": {"method": "r²SCAN", "program": "our DFT code", "energy_above_hull_meV_per_atom": 36, "magnetic_order": "none"}, "run_times": {"this_property": ["Our DFT code, r²SCAN single point with Bader charges (12 atoms, 432 k-points): 15 s on 16 vCPUs (AMD EPYC)."]}}